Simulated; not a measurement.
{"formula": "Co2NbGa", "space_group": "Fm-3m", "property": "Raman spectrum", "method": {"name": "harmonic modes at Γ, from force constants by displacements in r²SCAN", "program": "The DFT code, with our own scripts for the modes and their symmetries", "known_error": "In our tests on 8 metals, half of 23 measured Raman lines were met within 2.1%, but three were 13 to 15% off."}, "notes": ["The lines' areas aren't calculated.", "Scattering by magnons is left out.", "The k-points can move a metal's low modes far: in our tests a denser mesh raised one by half in one metal, and made a large imaginary one real in another.", "The remaining notes are on the crystal's structure and ground state.", "r²SCAN can give a metal moments that are too large, or that the real one lacks, and can choose the wrong order."], "caution": "Some of these results are doubtful; see the notes after them.", "values": {"lines_allowed_by_symmetry": 1, "strongest_line_cm-1": 224, "strongest_line_percent_of_area": null, "strongest_line_efficiency_1e-9_per_cm_per_sr": null, "total_efficiency_1e-9_per_cm_per_sr": null, "lines": [{"frequency_cm-1": 224, "symmetry": "T2g", "kinetic_energy_and_motion": "Co 100%"}], "optical_modes_by_where_symmetry_allows_them": {"Raman": "T2g", "infrared": "2T1u"}}, "structure": {"cell": {"a": 5.924}, "sites": [["Co", "8c", 0.25, 0.25, 0.25], ["Nb", "4a", 0, 0, 0], ["Ga", "4b", 0.5, 0.5, 0.5]], "relaxed_in": "r²SCAN", "starting_structure": "a measured one from the Crystallography Open Database"}, "ground_state": {"method": "r²SCAN", "program": "dft", "energy_above_hull_meV_per_atom": 0, "magnetic_order": "ferromagnetic"}, "notes_on_the_results": {"notes": ["In r²SCAN the crystal has no gap, so any laser would be in resonance.", "A separate calculation of its harmonic spectrum, by frozen waves, found no imaginary mode at its own wavevectors."]}, "run_times": {"this_property": ["r²SCAN finite-difference Γ-point phonons with their ground state (4 atoms, 16×16×16 k-mesh, spin-polarised): 89 s on 16 vCPUs (AMD EPYC)."]}}